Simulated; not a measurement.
{"formula": "Sc4S", "space_group": "R-3m", "property": "magnetic moments under pressure", "method": {"name": "r²SCAN, from cells of slightly less and more volume with the shape and atoms relaxed, at 0 K", "program": "dft", "known_error": "In our tests of r²SCAN on three strongly magnetic metals, the net moment's fall with pressure was within 12% of the measured one in two of them, but three times too small in YFe₂, and in 29 crystals whose d ln m/d ln V was 1 or more, another meta-GGA found no magnetic order in half, and typically differed by a factor of two in the rest."}, "notes": ["The remaining notes are on the crystal's structure and ground state.", "r²SCAN can give a metal moments that are too large, or that the real one lacks, and can choose the wrong order."], "values": {"log_moment_slope_with_log_volume": -0.12, "hydrostatic_bulk_modulus_GPa": 65.3}, "structure": {"cell": {"a": 3.438, "c": 33.465}, "sites": [["Sc", "6c", 0, 0, 0.2056], ["Sc", "6c", 0, 0, 0.381], ["S", "3a", 0, 0, 0]], "relaxed_in": "r²SCAN", "starting_structure": "a calculated one from the Alexandria database"}, "ground_state": {"method": "r²SCAN", "program": "dft", "energy_above_hull_meV_per_atom": 63, "magnetic_order": "antiferromagnetic"}, "notes_on_the_results": {"notes": ["With 2% less and more volume (steps of 0.02 in ln V), and the shape and atoms relaxed, in the same magnetic order, the pressure changes by +1.35 and −1.26 GPa, which is a bulk modulus of 65.3 GPa. Each 1% of volume changes a by 0.34% and c by 0.32%.", "The integral of the spin density's size, which is 0.55 μB per atom, changes by +0.23% when squeezed and by −0.27% when stretched, so d ln m/d ln V is −0.12."]}, "run_times": {"this_property": ["r²SCAN relaxation in a fixed cell, 5 runs (10 atoms, 392 k-points, spin-polarised): from 17 s (1 step) to 32 s (4 steps) on 16 vCPUs (AMD EPYC), summing to 1.9 min."]}}